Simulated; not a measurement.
{"formula": "TiPd8Zn2", "space_group": "C2/m", "property": "Bader charges", "method": {"name": "r²SCAN, with Bader's analysis of the density", "program": "our DFT code", "known_error": "In our tests on over 100 crystals, our DFT code's and VASP's mean charges of an element differed by 0.01 e in the median, and by about 0.3 e at most, in perchlorates, where our DFT code's match a calculation with all the electrons."}, "notes": ["Sites are numbered by element in the order of the structure's list, and are given only where an element's atoms differ by 0.05 e or more.", "A Bader charge is not an oxidation state: in a salt it's usually smaller, and in an alloy it also counts how the atoms share the space.", "Our own script averages the atoms' charges, and gives any maximum of the density on a bond between two like atoms of a non-metal or metalloid to those atoms.", "Electrons between the atoms, as in an electride, count as an atom's unless the density has a maximum there."], "structure": {"cell": {"a": 13.756, "b": 3.989, "c": 6.132, "beta": 107.12}, "sites": [["Ti", "2a", 0, 0, 0], ["Pd", "4i", 0.0978, 0, 0.4569], ["Pd", "4i", 0.1793, 0, 0.9225], ["Pd", "4i", 0.3589, 0, 0.8076], ["Pd", "4i", 0.4571, 0, 0.2693], ["Zn", "4i", 0.2776, 0, 0.3543]], "relaxed_in": "r²SCAN", "starting_structure": "a calculated one from the Alexandria database"}, "values": {"mean_charges_e": {"Ti": 1.6, "Pd": -0.33, "Zn": 0.51}, "charges_of_unlike_sites_e": {"Pd1": -0.32, "Pd2": -0.31, "Pd3": -0.37, "Pd4": -0.32}, "mean_basin_volumes_Å3": {"Ti": 9.5, "Pd": 16.1, "Zn": 11.4}}, "ground_state": {"method": "r²SCAN", "program": "our DFT code", "energy_above_hull_meV_per_atom": 52, "magnetic_order": "none"}, "run_times": {"this_property": ["Our DFT code, r²SCAN single point with Bader charges (11 atoms, 600 k-points): 19 s on 16 vCPUs (AMD EPYC)."]}}